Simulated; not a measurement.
{"formula": "LiMg2RuH7", "space_group": "P6_3/mmc", "property": "band gap under pressure", "method": {"name": "r²SCAN, from cells of slightly less and more volume with the shape and atoms relaxed, at 0 K", "program": "dft", "known_error": "In our tests of r²SCAN on nine mostly stiff crystals without moments, the gap's dE/d ln V was on average 1.0 eV from the measured one and its dE/dP 7 meV per GPa, though a soft crystal's error per GPa can be many times that."}, "notes": ["The remaining notes are on the crystal's structure and ground state.", "The gap in r²SCAN is typically 20 to 30% too narrow, by our tests."], "caution": "Some of these results are doubtful; see the notes after them.", "values": {"gap_slope_with_pressure_meV_per_GPa": 15.0, "gap_slope_with_log_volume_eV": -0.87, "least_direct_gap_slope_with_log_volume_eV": -0.87, "hydrostatic_bulk_modulus_GPa": 58.1}, "structure": {"cell": {"a": 4.676, "c": 10.605}, "sites": [["Li", "2b", 0, 0, 0.25], ["Mg", "4f", "1/3", "2/3", 0.0755], ["Ru", "2a", 0, 0, 0], ["H", "2c", "1/3", "2/3", 0.25], ["H", "12k", 0.1658, 0.3316, 0.5951]], "relaxed_in": "r²SCAN", "starting_structure": "a measured one, of the deuterated compound, from the Crystallography Open Database"}, "ground_state": {"method": "r²SCAN", "program": "dft", "energy_above_hull_meV_per_atom": 0, "band_gap_eV": 3.53, "magnetic_order": "none"}, "notes_on_the_results": {"notes": ["With 2% less and more volume (steps of 0.02 in ln V), and the shape and atoms relaxed, the pressure changes by +1.20 and −1.12 GPa, which is a bulk modulus of 58.1 GPa. Each 1% of volume changes a by 0.31% and c by 0.38%.", "The r²SCAN gap changes by +17 meV when squeezed and by −18 meV when stretched, so dE/d ln V is −0.87 eV and dE/dP is 15.0 meV per GPa.", "The gap stays direct, so the least direct gap has nearly the same slope.", "A slope of under 1 eV in the volume is within the method's error, so even its sign is unsure."]}, "run_times": {"this_property": ["r²SCAN relaxation in a fixed cell, 5 runs (22 atoms, 256 k-points): from 6 s (1 step) to 10 s (5 steps) on 16 vCPUs (AMD EPYC), summing to 40 s.", "r²SCAN single point with band energies, 3 runs (22 atoms, 75 k-points): from 7 s (bands at 26 k-points) to 13 s (bands at 40 k-points) on 4 vCPUs (AMD EPYC), summing to 30 s.", "Together these used 13 vCPU-minutes."]}}